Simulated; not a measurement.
{"formula": "Sr3BN3", "space_group": "P4/mmm", "property": "elastic stiffness", "method": {"name": "r²SCAN, from the stresses under strains of about 1% with the atoms relaxed, at 0 K", "program": "dft", "known_error": "In our tests of r²SCAN on semiconductors and insulators without moments, the bulk modulus was typically 6% from the measured one (167 crystals), and the shear modulus 4%, mostly too high (57)."}, "notes": ["The constants are the independent ones, in Voigt's notation, with x along a and y in the plane of a and b.", "The first three moduli are a polycrystal's, as Hill's means of Reuss's and Voigt's bounds, and they give the sound speeds and the Debye temperature. The hydrostatic bulk modulus is a single crystal's, in the limit of zero pressure. The minimum conductivity is Cahill's estimate of what vibrations alone would carry in the same solid fully disordered, at high temperature, and isn't the crystal's.", "An elastically stable crystal can still have unstable vibrations."], "caution": "Some of these results are doubtful; see the notes after them.", "values": {"bulk_modulus_GPa": 72.3, "shear_modulus_GPa": 21.0, "young_modulus_GPa": 57.5, "poisson_ratio": 0.37, "elastically_stable": true, "elastic_constants_GPa": {"C11": 138, "C12": 36.8, "C13": 41.3, "C33": 135, "C44": 4.7, "C66": 51.8}, "density_g_per_cm3": 4.27, "hydrostatic_bulk_modulus_GPa": 72.3, "bulk_modulus_bounds_GPa": [72.3, 72.3], "shear_modulus_bounds_GPa": [10.3, 31.7], "universal_anisotropy_index": 10, "bulk_over_shear_modulus": 3.44, "young_moduli_along_x_y_z_GPa": [121, 121, 116], "linear_compressibilities_along_x_y_z_per_TPa": [4.64, 4.64, 4.57], "longitudinal_sound_speed_km_per_s": 4.85, "transverse_sound_speed_km_per_s": 2.22, "mean_sound_speed_km_per_s": 2.5, "debye_temperature_K": 286, "minimum_lattice_thermal_conductivity_W_per_m_K": 0.77}, "structure": {"cell": {"a": 3.825, "c": 8.395}, "sites": [["Sr", "1a", 0, 0, 0], ["Sr", "2h", 0.5, 0.5, 0.2858], ["B", "1b", 0, 0, 0.5], ["N", "1c", 0.5, 0.5, 0], ["N", "2g", 0, 0, 0.3392]], "relaxed_in": "r²SCAN", "starting_structure": "a calculated one from the Open Quantum Materials Database"}, "ground_state": {"method": "r²SCAN", "program": "dft", "energy_above_hull_meV_per_atom": 0, "magnetic_order": "none"}, "notes_on_the_results": {"notes": ["The crystal is so anisotropic that its polycrystal's shear modulus, and what follows from that, is only a rough guide.", "The remaining notes are on the crystal's structure and ground state.", "At its size, the gap in r²SCAN is typically 20 to 40% too narrow, by our tests, and can be under half the real one."]}, "run_times": {"this_property": ["r²SCAN relaxation in a fixed cell for the elastic constants, 4 runs (7 atoms, 432 k-points): from 8 s (4 steps) to 13 s (5 steps) on 16 vCPUs (AMD EPYC), summing to 39 s.", "r²SCAN relaxation in a fixed cell for the elastic constants (7 atoms, 432 k-points, 3 steps): 14 s on 4 vCPUs (AMD EPYC).", "r²SCAN single point for the elastic constants (7 atoms, 432 k-points): 9 s on 4 vCPUs (AMD EPYC).", "Together these used 12 vCPU-minutes."]}}